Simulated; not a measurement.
{"formula": "RbTbZnTe3", "space_group": "Cmcm", "property": "orbital make-up of the electronic states", "method": {"name": "r²SCAN+rVV10, with Löwdin's projections of the states", "program": "our DFT code", "known_error": "In our tests on 61 crystals, our DFT code and VASP agreed within 0.05 eV on a centre and 1 point on a share nine times in ten, but another choice of orbitals often changes a share by 10 to 60% of itself, and typically moves a centre by 0.1 eV, or by 0.3 for an early metal's d and 0.7 for a metal's p."}, "notes": ["Our DFT code projects the states on free atoms' orbitals, made orthogonal by Löwdin's method, and our own script averages over energy, so counts and shares are approximate.", "A shell's centre is the mean energy of the middle 80% of its filled states, over all its element's atoms, and its marks are the means around their 10% and 90% points. Its count includes its share of the bonds, so a formally empty shell has one too.", "In our tests against measurement (in arXiv:1505.05245 and arXiv:2007.11150), r²SCAN put the d states of Zn and Cd 1.6 to 3.2 eV too high.", "Energies are from the valence-band top, and states are counted down to −17 eV. A shell may have gaps between its marks, so its centre is a mean and needn't be a level. Weight in a distant band can pull a mark far out, and the centre too.", "The shares of the highest filled and the lowest empty state are means over any states that are degenerate with them. Those within 0.3 eV can differ, since a flatter band nearby can outweigh that state.", "The rest of the states lies in shells that aren't named, such as most elements' outer s, or in no orbital, as between the atoms. Most metals' empty p shells aren't projected on, so their neighbours' counts and shares take in part of that weight.", "The d shell of Tb is wide enough to take in part of the neighbours' states, so its weight in the filled states can be too high.", "These states are calculated without spin–orbit coupling, which would split Rb 4p and Te 5p.", "The remaining notes are on the crystal's structure and ground state.", "Tb is calculated as trivalent, with its 4f electrons held in the core, so their moment and levels are left out. Its PAW file is pslibrary's, regenerated with an added f projector that was set by agreement with VASP.", "The gap in r²SCAN+rVV10 is typically 20 to 30% too narrow, by our tests.", "With spin–orbit coupling a gap in r²SCAN+rVV10 is usually too narrow, so it needn't be nearer the real one than the gap without.", "The ground state's values with spin–orbit coupling are our DFT code's without it, plus the changes that VASP finds in r²SCAN, since our DFT code can't add it with our PAW files that hold 4f electrons in the core."], "caution": "The crystal's structure or ground state is in some doubt; see the notes after the results.", "structure": {"cell": {"a": 4.382, "b": 15.953, "c": 11.621}, "sites": [["Rb", "4c", 0, 0.2527, 0.25], ["Tb", "4a", 0, 0, 0], ["Zn", "4c", 0, 0.5388, 0.25], ["Te", "4c", 0, 0.9356, 0.25], ["Te", "8f", 0, 0.3711, 0.56]], "relaxed_in": "r²SCAN+rVV10", "starting_structure": "a calculated one from the Open Quantum Materials Database"}, "values": {"filled_shells": {"Rb 4p": {"electrons_per_atom": 6.0, "centre_eV": -11.2, "lower_mark_eV": -11.5, "upper_mark_eV": -10.7}, "Tb 5d": {"electrons_per_atom": 2.0, "centre_eV": null, "lower_mark_eV": null, "upper_mark_eV": -1.2}, "Zn 3d": {"electrons_per_atom": 10.0, "centre_eV": -6.98, "lower_mark_eV": -7.1, "upper_mark_eV": -6.9}, "Te 5s": {"electrons_per_atom": 1.8, "centre_eV": -10.56, "lower_mark_eV": -11.4, "upper_mark_eV": -8.5}, "Te 5p": {"electrons_per_atom": 4.8, "centre_eV": -1.95, "lower_mark_eV": -3.8, "upper_mark_eV": -0.7}}, "shares_within_0.3_eV_of_the_valence_band_top_percent": {"Te 5p": 95, "Tb 5d": 2, "Zn 3d": 1, "the rest": 2}, "shares_within_0.3_eV_of_the_conduction_band_bottom_percent": {"Tb 5d": 65, "Te 5p": 11, "Te 5s": 1, "the rest": 23}, "shares_of_the_highest_filled_state_percent": {"Te 5p": 98, "Zn 3d": 1, "the rest": 1}, "shares_of_the_lowest_empty_state_percent": {"Tb 5d": 72, "Te 5p": 7, "the rest": 21}}, "ground_state": {"method": "r²SCAN+rVV10", "program": "our DFT code", "energy_above_hull_meV_per_atom": 0, "magnetic_order_without_4f_moments": "none"}, "notes_on_the_results": {"notes": ["Part of Tb 5d lies far down, among the s bands, which pull its lower mark down to −9.3 eV, and can pull its centre too, which comes out at −2.80 eV, so neither is given as a value.", "The highest energy at which Rb 4p holds most of the states is −10.94 eV, with no empty range between that and the next filled states.", "The remaining notes are on the crystal's structure and ground state.", "The ground state's band edges weren't searched for again with spin–orbit coupling, so its gap with that may be too wide."]}, "run_times": {"this_property": ["Our DFT code, r²SCAN+rVV10 single point with density of states (12 atoms, 108 k-points, 845-point k-mesh for the density of states): 44 s on 16 vCPUs (AMD EPYC)."]}}